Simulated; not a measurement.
{"material": "amorphous SiO₂/largely crystalline HfO₂ with an oxide layer of 75% Na and 25% Ga", "family": "dipole layers between amorphous silica and largely crystalline hafnia", "design": {"dopant": "Ga", "codopant": "Na", "share": 75}, "added_cations_1e14_per_cm2": {"Ga": 1.81, "Na": 5.44}, "method": "Learned potentials made this structure. NEP89 quenched the two films, and PET-MAD relaxed them, and then, with every mass set to 25 u, melted the middle of the stack at 5000 K, held it at 3200 K for 4.5 ps, cooled it to 1400 K in 9 ps and then to 100 K, and relaxed it. r²SCAN at 500 eV (PAW, Γ point, dipole correction) then relaxed it for up to 12 steps, towards 0.12 eV/Å. Atoms tagged 0 stayed where the potentials put them, and those tagged 2 moved as one body. The undoped stacks' and crystalline oxides' values were calculated beforehand in the DFT code, with the same PAW files. A threshold shift is the vacuum step of a blank, which is the same stack with a layer of HfO₂, less this stack's.", "check_against_measurements": "This method missed its check: for six elements, differences between mean shifts were 0.32 V off, where 0.25 was allowed and predicting no change gives 0.44. That supports a large change's direction, and not its size. The other quantities are unchecked. No measured shift was compared for Ga. No measured shift was compared for Na.", "limits": "There is no silicon channel, gate metal or fixed charge, and the layer was put at the interface by hand. The potentials have no explicit long-range electrostatics. PET-MAD's energies favour large dipoles more than r²SCAN's do, so it probably exaggerates differences between layers. The slab's free faces can set its gap. The melt's height is fixed by an assumed volume for each oxide, which the added thickness mostly repeats.", "note": "This is one small glass. Its step scatters from glass to glass by 0.6 to 1.2 V, depending on the layer, so only the mean of many is a prediction. A state's shares are as the DFT code divides it among the atoms, and another division would give other shares.", "zero_of_the_shifts": "The blank only adds HfO₂ to HfO₂, which should shift nothing, yet its vacuum step lies 0.26 ± 0.05 V from that of the stack with no layer, for an unknown cause. So the zero of these shifts is unsure by about that much, and those from the blank were mostly more negative than the measured ones.", "threshold_shift_of_all_cells_V": {"mean": -1.174, "standard_error": 0.081, "cells": 125, "mean_from_the_stack_with_no_layer": -0.91}, "r2SCAN": {"vacuum_step_hafnia_less_silica_eV": -0.295, "slab_gap_eV": 4.262, "highest_filled_state_shares": {"O": 0.95, "Si": 0.0, "Hf": 0.05, "Na": 0.0, "Ga": 0.0}, "lowest_empty_state_shares": {"O": 0.62, "Si": 0.12, "Hf": 0.06, "Na": 0.16, "Ga": 0.04}, "threshold_shift_V": -1.205, "largest_force_left_eV_per_angstrom": 0.087, "dopants": {"Ga": {"effective_coordination_number": 3.96, "oxygen_bond_angstrom": 1.835, "share_of_its_oxygens_on_Si": 0.5, "share_of_its_oxygens_on_Hf": 0.5}, "Na": {"effective_coordination_number": 3.64, "oxygen_bond_angstrom": 2.384, "share_of_its_oxygens_on_Si": 0.65, "share_of_its_oxygens_on_Hf": 0.4}}, "Si_O_Si_bridges": 44, "oxygens_on_one_Si": 8, "O_O_bonds": 0}, "structure_from_the_learned_potentials": {"cell_angstrom": [10.5, 10.5, 28.0], "elements": "O Si O O O O Si O O O Si O O O Si O O Si O Si O Si O O O Si O Si Si O Si Si O O O O Si O O O O O Si O O O O O Si Si Si Si O O O O O O O O Si O O Si Si Si O O Si O Si O O Hf O Hf Hf Hf Hf O Hf O Hf Hf O O Hf O Hf O Hf O Hf O O Hf O O O Hf O Hf O O O O O O O O O O Hf O O O O O O O O O O O Hf Hf Hf O Hf O O Hf O O O O Hf O Hf O Hf O O O Na Na Na O O O Ga Na Ga O O O Na Na", "tags": "01010000100110100100010101110100001000111101111011010101101111101001001111221122122112121211222211111221222112212122211112221221111212111222212111111111111111", "positions_angstrom": [[2.121, 7.28, 5.07], [6.309, 9.353, 9.634], [10.264, 1.556, 7.805], [6.381, 5.896, 13.224], [2.691, 8.242, 7.56], [8.355, 8.876, 6.625], [4.831, 10.38, 5.954], [0.05, 10.174, 5.844], [5.696, 1.718, 11.982], [6.27, 8.581, 8.192], [0.687, 0.964, 6.581], [2.209, 9.197, 10.774], [1.453, 2.481, 9.728], [10.127, 7.461, 5.441], [1.652, 7.729, 11.098], [0.096, 8.623, 7.857], [5.405, 4.219, 6.22], [5.748, 4.746, 9.763], [1.073, 3.748, 7.41], [0.381, 2.865, 8.564], [3.674, 9.359, 5.375], [8.51, 3.932, 10.531], [3.021, 3.514, 5.547], [7.466, 8.829, 10.537], [0.8, 4.905, 5.086], [5.274, 5.102, 14.164], [4.578, 5.88, 15.392], [4.245, 1.4, 12.691], [0.868, 6.426, 5.654], [3.909, 4.861, 13.234], [1.425, 3.586, 5.835], [3.498, 0.993, 8.176], [4.831, 1.484, 5.48], [4.603, 10.494, 7.546], [6.36, 0.54, 9.641], [6.742, 6.724, 6.463], [9.913, 8.779, 6.395], [4.023, 2.496, 7.778], [3.46, 0.692, 9.751], [2.242, 4.486, 11.172], [7.892, 2.433, 10.775], [8.653, 4.683, 11.994], [6.857, 8.356, 6.707], [4.78, 5.404, 10.876], [0.192, 7.915, 11.714], [9.706, 3.745, 9.422], [7.378, 4.962, 9.889], [1.055, 6.288, 7.272], [3.432, 5.372, 11.769], [8.006, 5.724, 13.117], [1.317, 7.613, 8.162], [9.736, 8.314, 13.007], [0.813, 2.128, 5.432], [9.118, 9.738, 13.053], [2.126, 0.716, 7.324], [3.973, 10.342, 12.274], [3.039, 2.245, 12.04], [6.137, 9.443, 5.711], [5.59, 3.132, 9.785], [1.368, 7.051, 9.656], [3.639, 9.917, 10.743], [0.422, 2.707, 12.19], [2.741, 6.872, 11.958], [5.452, 5.758, 6.833], [6.355, 1.896, 10.509], [3.242, 7.932, 6.042], [4.287, 6.706, 6.226], [4.822, 8.968, 10.245], [4.372, 2.923, 6.235], [5.309, 5.519, 8.44], [1.705, 2.93, 11.327], [8.499, 7.219, 12.727], [4.265, 1.934, 19.178], [7.816, 5.804, 17.728], [2.57, 3.374, 20.909], [4.32, 4.788, 21.395], [4.438, 5.868, 17.47], [9.544, 3.106, 18.771], [4.32, 10.036, 21.408], [6.074, 5.9, 21.114], [6.128, 8.491, 18.764], [9.569, 3.37, 20.913], [0.82, 4.786, 21.395], [2.592, 8.334, 18.77], [2.688, 4.471, 17.318], [2.57, 0.648, 21.112], [9.582, 8.405, 18.764], [4.319, 8.662, 22.88], [0.838, 0.555, 17.707], [7.816, 3.413, 22.867], [4.202, 0.557, 17.693], [8.599, 5.375, 14.589], [9.571, 2.12, 22.497], [2.569, 8.622, 20.925], [4.316, 3.416, 22.866], [0.821, 10.034, 21.408], [7.496, 1.294, 15.491], [7.915, 7.236, 19.122], [2.481, 1.754, 17.21], [0.991, 5.686, 17.542], [4.31, 9.758, 19.273], [7.822, 4.786, 21.398], [0.82, 6.22, 22.926], [6.172, 4.592, 17.343], [4.321, 0.977, 22.925], [6.067, 3.376, 20.911], [6.068, 8.624, 20.925], [0.848, 4.47, 19.217], [7.808, 4.474, 19.306], [0.821, 0.976, 22.926], [0.823, 3.415, 22.865], [7.703, 2.011, 18.618], [2.57, 7.367, 22.504], [4.35, 4.532, 19.219], [7.826, 6.22, 22.928], [9.57, 0.643, 21.117], [6.072, 0.648, 21.114], [0.794, 7.249, 18.915], [9.491, 4.505, 17.353], [6.033, 10.017, 17.335], [0.796, 9.759, 19.275], [9.571, 5.898, 21.11], [9.568, 8.62, 20.923], [4.32, 6.221, 22.924], [5.969, 3.172, 18.754], [7.819, 10.034, 21.41], [6.07, 2.124, 22.495], [0.912, 5.408, 15.539], [2.577, 3.125, 18.818], [7.873, 9.769, 19.181], [5.335, 2.122, 16.983], [2.571, 2.125, 22.494], [2.621, 6.985, 17.186], [2.569, 5.9, 21.11], [4.376, 7.293, 18.962], [0.807, 1.967, 19.136], [7.967, 0.511, 17.276], [7.82, 0.975, 22.93], [9.572, 7.366, 22.504], [0.82, 8.662, 22.88], [6.072, 7.369, 22.506], [2.549, 9.768, 17.321], [7.816, 8.66, 22.881], [9.642, 9.772, 17.234], [6.94, 9.077, 12.67], [9.008, 3.189, 15.331], [8.867, 7.248, 10.182], [6.076, 3.766, 14.51], [9.476, 6.987, 17.011], [4.406, 1.516, 14.286], [9.947, 6.439, 15.257], [2.484, 3.548, 15.151], [5.897, 2.126, 15.227], [6.225, 7.1, 17.264], [9.763, 1.777, 17.132], [0.094, 7.814, 14.287], [2.483, 6.992, 14.762], [9.467, 1.107, 12.08]]}, "structure_after_r2SCAN": {"cell_angstrom": [10.5, 10.5, 28.0], "elements": "O Si O O O O Si O O O Si O O O Si O O Si O Si O Si O O O Si O Si Si O Si Si O O O O Si O O O O O Si O O O O O Si Si Si Si O O O O O O O O Si O O Si Si Si O O Si O Si O O Hf O Hf Hf Hf Hf O Hf O Hf Hf O O Hf O Hf O Hf O Hf O O Hf O O O Hf O Hf O O O O O O O O O O Hf O O O O O O O O O O O Hf Hf Hf O Hf O O Hf O O O O Hf O Hf O Hf O O O Na Na Na O O O Ga Na Ga O O O Na Na", "tags": "01010000100110100100010101110100001000111101111011010101101111101001001111221122122112121211222211111221222112212122211112221221111212111222212111111111111111", "positions_angstrom": [[2.121, 7.28, 5.07], [6.362, 9.337, 9.641], [10.264, 1.556, 7.805], [6.528, 5.748, 13.196], [2.691, 8.242, 7.56], [8.355, 8.876, 6.625], [4.831, 10.38, 5.954], [0.05, 10.174, 5.844], [5.712, 1.666, 11.915], [6.27, 8.581, 8.192], [0.687, 0.964, 6.581], [2.261, 9.12, 10.779], [1.467, 2.458, 9.71], [10.127, 7.461, 5.441], [1.737, 7.637, 11.097], [0.096, 8.623, 7.857], [5.405, 4.219, 6.22], [5.791, 4.71, 9.728], [1.073, 3.748, 7.41], [0.381, 2.865, 8.564], [3.674, 9.359, 5.375], [8.55, 3.915, 10.508], [3.021, 3.514, 5.547], [7.527, 8.824, 10.548], [0.8, 4.905, 5.086], [5.444, 4.888, 14.096], [4.792, 5.616, 15.36], [4.288, 1.343, 12.673], [0.868, 6.426, 5.654], [4.044, 4.727, 13.189], [1.425, 3.586, 5.835], [3.498, 0.993, 8.176], [4.831, 1.484, 5.48], [4.603, 10.494, 7.546], [6.429, 0.518, 9.597], [6.742, 6.724, 6.463], [9.913, 8.779, 6.395], [4.023, 2.496, 7.778], [3.468, 0.658, 9.746], [2.307, 4.42, 11.168], [7.93, 2.42, 10.77], [8.788, 4.714, 11.914], [6.857, 8.356, 6.707], [4.851, 5.35, 10.861], [0.291, 7.754, 11.754], [9.724, 3.745, 9.387], [7.41, 4.929, 9.861], [1.055, 6.288, 7.272], [3.516, 5.282, 11.761], [8.151, 5.638, 13.133], [1.317, 7.613, 8.162], [9.911, 8.203, 13.083], [0.813, 2.128, 5.432], [9.366, 9.661, 13.081], [2.126, 0.716, 7.324], [3.994, 10.294, 12.262], [3.053, 2.18, 12.058], [6.137, 9.443, 5.711], [5.647, 3.094, 9.718], [1.409, 7.015, 9.639], [3.672, 9.877, 10.732], [0.436, 2.653, 12.156], [2.848, 6.788, 11.936], [5.452, 5.758, 6.833], [6.402, 1.87, 10.468], [3.242, 7.932, 6.042], [4.287, 6.706, 6.226], [4.876, 8.957, 10.237], [4.372, 2.923, 6.235], [5.309, 5.519, 8.44], [1.736, 2.877, 11.32], [8.604, 7.175, 12.843], [4.524, 1.575, 19.098], [8.067, 5.47, 17.653], [2.833, 3.002, 20.815], [4.583, 4.417, 21.301], [4.691, 5.534, 17.432], [9.803, 2.765, 18.668], [4.583, 9.664, 21.314], [6.337, 5.529, 21.02], [6.385, 8.158, 18.674], [9.832, 2.999, 20.819], [1.083, 4.414, 21.301], [2.843, 7.998, 18.687], [2.93, 4.133, 17.233], [2.833, 0.277, 21.018], [9.828, 8.07, 18.673], [4.582, 8.29, 22.786], [1.088, 0.215, 17.603], [8.079, 3.041, 22.774], [4.458, 0.218, 17.6], [8.784, 5.186, 14.551], [9.834, 1.748, 22.403], [2.832, 8.251, 20.831], [4.58, 3.045, 22.772], [1.084, 9.662, 21.314], [7.692, 1.043, 15.389], [8.162, 6.891, 19.05], [2.736, 1.415, 17.121], [1.244, 5.35, 17.47], [4.573, 9.408, 19.17], [8.085, 4.414, 21.304], [1.083, 5.849, 22.832], [6.429, 4.257, 17.257], [4.584, 0.606, 22.831], [6.33, 3.004, 20.817], [6.331, 8.252, 20.831], [1.098, 4.108, 19.121], [8.075, 4.116, 19.205], [1.084, 0.604, 22.833], [1.086, 3.043, 22.772], [7.955, 1.666, 18.51], [2.833, 6.996, 22.41], [4.603, 4.172, 19.125], [8.089, 5.848, 22.834], [9.833, 0.271, 21.023], [6.335, 0.277, 21.02], [1.04, 6.898, 18.83], [9.757, 4.179, 17.253], [6.292, 9.692, 17.226], [1.058, 9.404, 19.168], [9.834, 5.527, 21.016], [9.831, 8.248, 20.829], [4.583, 5.85, 22.83], [6.225, 2.826, 18.669], [8.082, 9.662, 21.316], [6.334, 1.752, 22.401], [1.149, 5.163, 15.445], [2.832, 2.765, 18.725], [8.127, 9.43, 19.074], [5.56, 1.821, 16.902], [2.834, 1.753, 22.4], [2.879, 6.65, 17.13], [2.832, 5.529, 21.016], [4.635, 6.947, 18.901], [1.057, 1.606, 19.039], [8.212, 0.196, 17.155], [8.084, 0.603, 22.836], [9.835, 6.995, 22.41], [1.083, 8.29, 22.786], [6.335, 6.998, 22.412], [2.814, 9.423, 17.222], [8.078, 8.289, 22.788], [9.88, 9.448, 17.137], [7.17, 9.079, 12.735], [9.325, 2.897, 15.206], [8.897, 7.183, 10.325], [6.254, 3.538, 14.356], [9.708, 6.685, 16.955], [4.507, 1.44, 14.258], [10.186, 6.195, 15.206], [2.739, 3.267, 15.091], [6.105, 1.925, 15.159], [6.477, 6.773, 17.188], [10.018, 1.455, 17.02], [0.278, 7.665, 14.333], [2.728, 6.786, 14.794], [9.59, 0.956, 11.917]]}, "run_times": ["melt and quench of 2 cells with the learned potential PET-MAD, 64 runs (158 atoms): 2,685 to 6,241 s each on 4 vCPUs (AMD EPYC, Intel Xeon).", "r²SCAN relaxation, 125 runs (158 atoms): 138 to 780 s each on 16 vCPUs (AMD EPYC, Intel Xeon).", "HSE06 single point, 4 runs (158 atoms): 514 to 1,085 s each on 16 vCPUs (AMD EPYC, Intel Xeon)."]}